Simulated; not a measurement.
{"formula": "C12H6CdF2N2O4", "space_group": "C2/c", "property": "effective masses", "method": {"name": "r²SCAN+rVV10 without spin–orbit coupling or phonons, as the bare bands' conductivity masses, averaged over each edge's carriers at 300 K", "program": "The DFT code and BoltzTraP2 26.3.1", "known_error": "We have no test on bands as narrow as its holes', whose masses depend strongly on the functional, and whose real carriers often hop as small polarons, while in our tests the electrons' masses of 12 semiconductors were 8% off HSE06's."}, "notes": ["A carrier's mass is the harmonic mean over directions.", "The distance to the next band is the least at one k-point, among the states within 0.1 eV of the edge.", "Coordinates of k are in the reciprocal axes of the conventional cell.", "The remaining notes are on the crystal's structure and ground state.", "The gap in r²SCAN+rVV10 is typically 20 to 30% too narrow, by our tests."], "caution": "The crystal's structure or ground state is in some doubt; see the notes after the results.", "values": {"electron_mass_mₑ": 2.9, "electron_masses_by_direction_mₑ": {"at 10° from the normal to the bc plane": 1.8, "at 10° from c": 3.0, "along b": 6.5}, "electron_density_of_states_mass_mₑ": 3.1, "effective_density_of_conduction_states_at_300_K_per_cm3": 1.3e+20, "conduction_bottom_at": "zone-boundary point k = (1, 0, 0)", "distance_to_the_next_conduction_band_eV": 0.12, "hole_mass_mₑ": 3.6, "hole_masses_by_direction_mₑ": {"along a": 1.7, "along b": 5.7, "normal to the ab plane": 13}, "hole_density_of_states_mass_mₑ": 8.3, "effective_density_of_valence_states_at_300_K_per_cm3": 6e+20, "valence_top_at": "near k = (1.04, 0, −0.42)", "distance_to_the_next_valence_band_eV": 0.0}, "structure": {"cell": {"a": 15.436, "b": 8.764, "c": 8.989, "beta": 114.13}, "sites": [["Cd", "4e", 0, 0.118, 0.25], ["C", "8f", 0.0718, 0.3129, 0.0118], ["C", "8f", 0.1343, 0.3864, 0.9611], ["C", "8f", 0.1412, 0.1213, 0.6558], ["C", "8f", 0.1915, 0.2829, 0.2677], ["C", "8f", 0.2278, 0.4103, 0.0649], ["C", "8f", 0.2428, 0.1427, 0.7759], ["O", "8f", 0.0831, 0.0817, 0.713], ["O", "8f", 0.1228, 0.1486, 0.508], ["N", "8f", 0.1009, 0.2614, 0.1644], ["H", "8f", -0.0008, 0.292, 0.9282], ["H", "8f", 0.2109, 0.2384, 0.3889], ["H", "8f", 0.2226, 0.0333, 0.9744], ["F", "8f", 0.1028, 0.4316, 0.8051]], "relaxed_in": "r²SCAN+rVV10", "starting_structure": "a measured one from the Crystallography Open Database"}, "ground_state": {"method": "r²SCAN+rVV10", "program": "dft", "energy_above_hull_meV_per_atom": 282, "magnetic_order": "none"}, "notes_on_the_results": {"notes": ["The remaining notes are on the crystal's structure and ground state.", "Its volume ends 6% smaller and its cell's b ends 7% shorter than in the measured structure from which it began."]}, "run_times": {"this_property": ["r²SCAN+rVV10 single point with band energies, 7 runs (54 atoms, 3×3×3 k-mesh): from 9 s (bands at 1 k-point) to 65 s (bands at 320 k-points) on 16 vCPUs (AMD EPYC), summing to 4.2 min.", "BoltzTraP2, band interpolation and Boltzmann transport (54 atoms, 11 bands, 586 irreducible k-points): 17 s on 4 vCPUs (AMD EPYC).", "Together these used 69 vCPU-minutes."]}}